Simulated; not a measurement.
{"formula": "NiSO4·H2O", "space_group": "C2/c", "property": "relaxed structure and ground state", "method": {"name": "optB88-vdW", "program": "VASP 6.6.1", "in_general": "The crystal is relaxed with density functional theory in VASP, a plane-wave PAW code, using optB88-vdW, a nonlocal van der Waals functional, with spin. DFT starts from a learned potential's guess (PET-MAD or PET-OMat) where that lies near the starting structure, and from the starting structure too where the guess goes far. A few collinear magnetic orders are tried wherever a moment survives, and the relaxation keeps the starting symmetry unless such an order lowers it. All this is at 0 K, for perfectly ordered crystals, without zero-point energy, spin–orbit coupling or a Hubbard U. VASP gives the energies, forces and stresses, and our own optimiser moves the atoms and the cell, with the stress corrected for the finite cutoff.", "caveats": ["This functional's exchange is a GGA's, which makes a magnetic insulator's gap far too narrow, or closes it. In our test rev-vdW-DF2 gave NiCl₂ 1.0 eV, where HSE06 gave 4.2."]}, "notes": ["This functional's exchange is a GGA's, which makes a magnetic insulator's gap far too narrow, or closes it. In our test rev-vdW-DF2 gave NiCl₂ 1.0 eV, where HSE06 gave 4.2."], "structure": {"cell": {"a": 6.793, "b": 7.668, "c": 7.413, "beta": 117.19}, "sites": [["Ni", "4c", 0.25, 0.25, 0], ["H", "8f", 0.088, 0.0444, 0.7032], ["S", "4e", 0, 0.4091, 0.25], ["O", "4e", 0, 0.8792, 0.25], ["O", "8f", 0.011, 0.2993, 0.0899], ["O", "8f", 0.2032, 0.4764, 0.8403]], "relaxed_in": "optB88-vdW", "starting_structure": "a measured one from the Crystallography Open Database", "before_relaxation": {"space_group": "C2/c", "cell": {"a": 6.804, "b": 7.618, "c": 7.399, "beta": 117.01}, "sites": [["Ni", "4c", 0.25, 0.25, 0], ["H", "8f", 0.065, 0.055, 0.706], ["S", "4e", 0, 0.4076, 0.25], ["O", "4e", 0, 0.8806, 0.25], ["O", "8f", 0.0178, 0.2977, 0.0953], ["O", "8f", 0.1995, 0.4789, 0.8445]]}}, "values": {"volume_Å3_per_atom": 9.54, "density_g_per_cm3": 3.34, "formation_energy_eV_per_atom": -1.204, "band_gap_eV": 1.62, "least_direct_gap_eV": 1.64, "magnetic_order": "antiferromagnetic", "net_spin_moment_μB_per_formula_unit": 0.0, "largest_atomic_spin_moment_μB": 1.59}, "measured": ["Measured at 113 K: a = 6.804 Å, b = 7.618 Å, c = 7.399 Å and β = 117.01° (Talla et al., American Mineralogist 105, 1472, 2020; COD 9017870). The relaxed volume is 0.5% larger. In the measured cell, the relaxed fractional coordinates put every atom but H within 0.06 Å of its measured place, and every H within 0.19 Å. A measured place of H is often rough, above all where it was found with X-rays, which hardly see H and put it too near the atom that it is bonded to."], "notes_on_the_results": {"notes": ["Relaxed NiSO₄·H₂O: space group C2/c, 18 atoms in the primitive cell, 9.54 Å³ per atom, 3.34 g/cm³", "Neighbours: Ni has 6 O (2 at 2.04, 2 at 2.05 and 2 at 2.10 Å) [NiO₆ octahedron, angles 85 to 95°]. H has 1 O at 1.00 Å, and faces 1 O at 1.68 Å (O–H···O 160°). S has 4 O (2 at 1.48 and 2 at 1.51 Å). O1 has 2 H at 1.00 Å (109° apart) and 2 Ni at 2.10 Å (Ni–O–Ni 124°). O2 has 1 S at 1.48 Å and 1 Ni at 2.05 Å (S–O–Ni 134°). O3 has 1 S at 1.51 Å and 1 Ni at 2.04 Å (S–O–Ni 128°). The shortest Ni–Ni distance is 3.71 Å.", "DFT ends in this structure both from the starting structure and from a learned potential's guess.", "Formation energy: −1.204 eV per atom, from ferromagnetic fcc Ni (space group Fm-3m), H₂ molecules, orthorhombic S₈ (space group Fddd) and O₂ molecules.", "Magnetism: antiferromagnetic, with no net moment. Spins are opposed in all of the Ni–Ni pairs at 3.71 Å and in none at 5.12 Å. The spins form alternating (001) layers, 3.3 Å apart. The moments within atomic spheres, whose radii are about 0.4 of each atom's shortest bond and so grow with it, are Ni ±1.59, O3 ±0.04 μB.", "No state is clearly lower than this one, of those found from ten collinear starts. On the structure relaxed from parallel spins, rougher runs with fewer k-points give the states these energies in meV per Ni, by the share of Ni–Ni pairs that are opposed: all at 3.70 Å and half at 5.13 Å, −7.8; this order (all at 3.70 Å and none at 5.13 Å), −6.4; all at 3.70 Å and all at 5.13 Å, −5.8; half at 3.70 Å and none at 5.13 Å, −4.4; parallel, 0. With each relaxed and with the full k-points, this state lies 6.7 meV per Ni below parallel spins. The list leaves out further states, from −4.2 up.", "Band gap (optB88-vdW): 1.62 eV, indirect, from the zone-boundary point k = (0.5, 0.5, −0.5) to the zone-boundary point k = (1, 0, −0.5). The least direct gap is 1.64 eV, at the zone-boundary point k = (0.5, 0.5, −0.5). Here k is in the reciprocal axes of the conventional cell."]}, "run_times": {"this_calculation": ["VASP, optB88-vdW single point, 19 runs: from 30 s (18 atoms, 32 k-points, light settings) to 7.7 min (36 atoms, 64 k-points, spin-polarised) on 32 vCPUs, summing to 38 min.", "The learned potential PET-OMat, finite-difference Hessian to precondition DFT's relaxation, 4 runs: from 9 s (18 atoms) to 17 s (36 atoms) on 4 vCPUs (AMD EPYC), summing to 48 s.", "VASP, optB88-vdW relaxation, 4 runs (spin-polarised): from 2.8 min (18 atoms, 32 k-points, 4 steps) to 18 min (36 atoms, 64 k-points, 3 steps) on 32 vCPUs, summing to 34 min.", "VASP, optB88-vdW single point with band energies (18 atoms, 128 k-points, bands at 200 k-points, spin-polarised): 6.4 min on 32 vCPUs (Intel Xeon).", "Together these used 42 vCPU-hours."]}}